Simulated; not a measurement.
{"series": "BiTeI (Te–Bi–I from the bottom) on one layer, antiparallel, on a common lattice", "what_changes": "the lower layer", "about": "These values are gathered from the members' own records, and the series may have further members that aren't given here. A pair of members is compared in the methods that have both. The methods disagree on it if two put it in opposite orders, each by more than any stated margin, and it's otherwise too close to tell if one is within that margin. Signs are counted likewise. A percentage is null where the mean size is within the margin. Agreement between methods doesn't show that they're right.", "quantities": [{"quantity": "the size of the change in the potential's step between the two hollow stackings, in mV", "methods_and_checks": ["Plane-wave PAW DFT in VASP, for free-standing layers with static nuclei, each in its method's own structure. Any values in HSE06 or the RPA are instead single points on the r²SCAN+rVV10 structures. Each layer's type of structure is assumed, and it may never have been made in that form. r²SCAN+rVV10's steps are 10% off measured ones in bilayers and 20% in thicker stacks, for BN and dichalcogenides. It puts MoS₂'s above those of WS₂, MoSe₂ and WSe₂, where the one study of all four puts it lowest. Barriers, binding energies and gaps weren't checked against measurements, and the one wall's width that was is 51% too large. "], "members": [{"member": "BiTeI (I–Bi–Te from the bottom)", "r²SCAN+rVV10": 75.2, "LDA": 124.3, "HSE06-D3(BJ)": 74.0}, {"member": "BiTeI (Te–Bi–I from the bottom)", "note": "Its HSE06 values are at 380 eV and 9×9 k-points, which is finer than in most cases.", "r²SCAN+rVV10": 28.2, "LDA": 61.1, "HSE06-D3(BJ)": 27.2}], "agreement": {"margin": 1.0, "all methods": {"on_each_member's_sign": {"agree": 2, "disagree": 0}, "on_each_pair's_order": {"agree": 1, "disagree": 0}}, "LDA against r²SCAN+rVV10": {"on_each_member's_sign": {"agree": 2, "disagree": 0}, "on_each_pair's_order": {"agree": 1, "disagree": 0}, "mean_difference": 41.0, "mean_absolute_difference_as_percent_of_the_mean_size": 79.3, "mean_absolute_difference_in_changes_between_members_as_percent_of_their_mean_size": 34.5}, "HSE06-D3(BJ) against r²SCAN+rVV10": {"on_each_member's_sign": {"agree": 2, "disagree": 0}, "on_each_pair's_order": {"agree": 1, "disagree": 0}, "mean_difference": -1.1, "mean_absolute_difference_as_percent_of_the_mean_size": 2.1, "mean_absolute_difference_in_changes_between_members_as_percent_of_their_mean_size": 0.4}}}, {"quantity": "the barrier to sliding out of the lower hollow, in meV per cell"}, {"quantity": "the binding energy, in meV/Å²"}, {"quantity": "the spacing in the lower hollow, in Å", "methods_and_checks": ["Plane-wave PAW DFT in VASP, for free-standing layers with static nuclei, each in its method's own structure. Any values in HSE06 or the RPA are instead single points on the r²SCAN+rVV10 structures. Each layer's type of structure is assumed, and it may never have been made in that form. r²SCAN+rVV10's steps are 10% off measured ones in bilayers and 20% in thicker stacks, for BN and dichalcogenides. It puts MoS₂'s above those of WS₂, MoSe₂ and WSe₂, where the one study of all four puts it lowest. Barriers, binding energies and gaps weren't checked against measurements, and the one wall's width that was is 51% too large. "], "members": [{"member": "BiTeI (I–Bi–Te from the bottom)", "r²SCAN+rVV10": 3.216, "LDA": 2.869}, {"member": "BiTeI (Te–Bi–I from the bottom)", "note": "Its HSE06 values are at 380 eV and 9×9 k-points, which is finer than in most cases.", "r²SCAN+rVV10": 3.31, "LDA": 2.999}], "agreement": {"margin": 0.005, "all methods": {"on_each_member's_sign": {"agree": 2, "disagree": 0}, "on_each_pair's_order": {"agree": 1, "disagree": 0}}, "LDA against r²SCAN+rVV10": {"on_each_member's_sign": {"agree": 2, "disagree": 0}, "on_each_pair's_order": {"agree": 1, "disagree": 0}, "mean_difference": -0.329, "mean_absolute_difference_as_percent_of_the_mean_size": 10.1, "mean_absolute_difference_in_changes_between_members_as_percent_of_their_mean_size": 38.3}}}, {"quantity": "the gap in the hollow that is lower in r²SCAN+rVV10, in eV", "methods_and_checks": ["Plane-wave PAW DFT in VASP, for free-standing layers with static nuclei, each in its method's own structure. Any values in HSE06 or the RPA are instead single points on the r²SCAN+rVV10 structures. Each layer's type of structure is assumed, and it may never have been made in that form. r²SCAN+rVV10's steps are 10% off measured ones in bilayers and 20% in thicker stacks, for BN and dichalcogenides. It puts MoS₂'s above those of WS₂, MoSe₂ and WSe₂, where the one study of all four puts it lowest. Barriers, binding energies and gaps weren't checked against measurements, and the one wall's width that was is 51% too large. "], "members": [{"member": "BiTeI (I–Bi–Te from the bottom)", "r²SCAN+rVV10": 1.437, "LDA": 0.988, "HSE06": 1.671}, {"member": "BiTeI (Te–Bi–I from the bottom)", "note": "Its HSE06 values are at 380 eV and 9×9 k-points, which is finer than in most cases.", "r²SCAN+rVV10": 1.447, "LDA": 1.172, "HSE06": 1.649}], "agreement": {"margin": 0.02, "all methods": {"on_each_member's_sign": {"agree": 2, "disagree": 0}, "on_each_pair's_order": {"agree": 0, "disagree": 1}}, "LDA against r²SCAN+rVV10": {"on_each_member's_sign": {"agree": 2, "disagree": 0}, "on_each_pair's_order": {"agree": 0, "disagree": 0, "too_close_to_tell": 1}, "mean_difference": -0.362, "mean_absolute_difference_as_percent_of_the_mean_size": 25.1, "mean_absolute_difference_in_changes_between_members_as_percent_of_their_mean_size": null}, "HSE06 against r²SCAN+rVV10": {"on_each_member's_sign": {"agree": 2, "disagree": 0}, "on_each_pair's_order": {"agree": 0, "disagree": 0, "too_close_to_tell": 1}, "mean_difference": 0.218, "mean_absolute_difference_as_percent_of_the_mean_size": 15.1, "mean_absolute_difference_in_changes_between_members_as_percent_of_their_mean_size": null}}}]}